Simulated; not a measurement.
{"formula": "Sr6Sc2Al4O15", "space_group": "C2", "property": "point defect", "of": {"defect": "La on Sr's site", "site": ["Sr", "2b", 0, 0.9401, 0.5]}, "method": {"name": "r²SCAN supercell at one k-point, searched from several starting structures in PBEsol, corrected for its size, and set against HSE06's band edges", "program": "VASP 6.6.1, with our DFT code for the band edges and the permittivity, and pydefect 0.10.1 for the correction"}, "notes": ["Where La has a partly filled d or f shell, its levels are less sure, since r²SCAN misplaces such a shell.", "The remaining notes are on the crystal's structure and ground state.", "The gap in r²SCAN is typically 20 to 30% too narrow, by our tests."], "caution": "Some of these results are doubtful; see the notes after them.", "values": {"host_band_gap_eV": 5.78, "stable_charges": [1, 0], "further_charges_may_be_stable": true, "transition_levels": [{"charges": "+1/0", "above_valence_band_eV": null, "below_conduction_band_eV": null}], "formation_energy_with_fermi_level_at_valence_band_top_eV": {"+1": -4.18, "0": null}, "formation_energy_with_fermi_level_in_mid_gap_eV": -1.3, "growth_for_these_energies": {"favours_the_defect": "most", "chemical_potentials_from_elements_at_0_K_eV": {"La": -1.03, "Sr": -0.47}, "in_equilibrium_with": ["solid Sr₂ScAlO₅ (structure by analogy)", "solid LaAl₃ from the Materials Project", "solid LaAlO₃ from the Materials Project", "solid SrLaAlO₄ from our own calculations"]}, "unpaired_electrons": {"+1": 0, "0": 1}}, "structure": {"cell": {"a": 17.215, "b": 5.626, "c": 7.559, "beta": 91.33}, "sites": [["Sr", "2a", 0, 0, 0], ["Sr", "2b", 0, 0.9401, 0.5], ["Sr", "4c", 0.1621, 0.5464, 0.9722], ["Sr", "4c", 0.1736, 0.5268, 0.4983], ["Sc", "4c", 0.1583, 0.0263, 0.2489], ["Al", "4c", 0.0153, 0.5007, 0.2283], ["Al", "4c", 0.1923, 0.0352, 0.7552], ["O", "2a", 0, 0.4846, 0], ["O", "4c", 0.0549, 0.2225, 0.2779], ["O", "4c", 0.0707, 0.6064, 0.6894], ["O", "4c", 0.0874, 0.7222, 0.2537], ["O", "4c", 0.1401, 0.03, 0.9535], ["O", "4c", 0.1616, 0.0296, 0.5303], ["O", "4c", 0.2383, 0.3012, 0.2278], ["O", "4c", 0.2472, 0.3006, 0.7664]], "relaxed_in": "r²SCAN", "starting_structure": "a guess, made by putting other elements into another crystal's structure, and relaxing or resizing it with learned potentials"}, "ground_state": {"method": "r²SCAN", "program": "our DFT code", "energy_above_hull_meV_per_atom": 0, "magnetic_order": "none"}, "notes_on_the_results": {"notes": ["Charges from +1 to −1 were calculated, in a supercell of 108 atoms whose images lie 11.7 Å apart. There, at one mean-value k-point, away from Γ, VASP relaxed 13 defect structures with PBEsol, and then, with r²SCAN, the best at each charge that the defect held. A relaxation stops, often at its first step in the second functional, once it is predicted to gain under 4 meV more in the first or 8 meV in the second, and that gain is counted. One that runs out of steps may have up to 50 meV left. The size correction (after Kumagai and Oba) uses a static permittivity of 13.2 to 18.2 by axis. Of three sites it is on the one that is lowest at a charge of +1, by 0.17 and 0.33 eV in PBEsol. Its other charges were started only there, and on another site its levels may differ. Of the four sites that Sr has, only three were calculated.", "Aligned by the mean electrostatic potential, HSE06's valence-band top lies 0.77 eV below r²SCAN's, and its conduction-band bottom 0.20 eV above r²SCAN's, whose gap is 4.81 eV with the supercell's settings. Unless it is said below, a deep level stays put while those edges move, so its depth changes by that edge's shift.", "The charges' crossing (+1/−1) lies 5.33 eV above the valence-band top.", "At a charge of +1, it has 8 O at 2.43 to 2.73 Å, where Sr had 8 O at 2.51 to 2.83 Å. At a charge of −1, it has 8 O at 2.41 to 2.88 Å, where Sr had 8 O at 2.51 to 2.83 Å. At a charge of 0 the defect has the localised electron. 32% of its orbital is on one La, with 21% in all on two O, 8% on one Sr and 7% on one Al, up to 4.3 Å away. The La's 8 bonds to O, of 2.43 to 2.73 Å, change by between −0.02 and +0.15 Å.", "The following capture's numbers are only for information, and aren't settled, since the energy of one of its two charges isn't. At a charge of 0 the defect can capture a hole from the valence-band top, which frees 5.00 eV. The atoms then move, by 4.0 amu^½ Å in mass-weighted distance, and give 1.54 eV to phonons, so the emission peaks at 3.45 eV. Of that relaxation, 0.39 eV is the correction for the cell's size, mostly for the ions' polarisation beyond it. The motion and its forces are only those within the cell. By the forces that set off that motion, the phonons' mean energy is 55 meV, and so the Huang–Rhys factor is 28. That makes the band 0.69 eV wide at half its height in the cold, and 0.77 eV at 300 K. The two states' parabolas cross 1.9 eV up, which is the classical barrier to capture without light. Any error in HSE06's gap passes into these energies.", "At a charge of 0 the electron settles on La, whose empty 4f levels r²SCAN puts too low, so that charge's energy and levels aren't settled. Whether a charge more negative than 0 is stable isn't known, since that turns on an energy that this method can't give.", "These numbers aren't settled, and are only for information. With the Fermi level at the valence-band top, the formation energy came out at 0.82 eV at a charge of 0 and 6.47 eV at −1. A localised carrier's energy is from an orbital of the distorted cell without it, and moves with its band edge from r²SCAN to HSE06. Counted from the valence-band top, the runs put the level (+1/0) at 5.00 eV and the level (0/−1) at 5.66 eV.", "O₂ is taken as no richer than at 1000 K and 1 bar, and all else is at 0 K. With the Fermi level less than 4.18 eV above the valence-band top its energy is below zero, so it would form until it had pushed the Fermi level back.", "Only the nearest neighbours are listed, so longer bonds may be left out. HSE06 often makes so wide a gap too narrow, by a few tenths of an eV or, in the widest, by over 2 eV, so levels may lie further from one edge or both than is given, and one just inside the true gap may be missed. The edges' error also passes into the formation energies of charged states, and of those with a shallow or localised carrier."], "on_the_method": {"known_error": "Twenty donors' levels were 0.15 eV from measured ones on average, but the seven deeper than 0.1 eV were 0.4 off and the worst 1.4; formation energies were 0.5 eV off for Schottky and Frenkel pairs, nearly all in halides, and a like calculation of neutral oxygen vacancies was 0.8 eV off."}}, "run_times": {"this_property": ["Our DFT code, r²SCAN single point (27 atoms, 24 k-points): 25 s on 4 vCPUs (Intel Xeon).", "Our DFT code, HSE06 single point with band energies (27 atoms, 15 k-points, bands at 2 k-points): 97 s on 16 vCPUs (Intel Xeon).", "Our DFT code, r²SCAN single point with band energies (27 atoms, 50 k-points, bands at 4 k-points): 13 s on 16 vCPUs (Intel Xeon).", "Our DFT code, r²SCAN DFPT Γ-point phonons, permittivity and Born charges with their ground state (27 atoms, 24 k-points, further k-points of its own for the field's response): 82 s on 16 vCPUs (Intel Xeon).", "pydefect, finite-size charge corrections, 20 runs: 2 to 4 s each on 4 vCPUs (Intel Xeon), summing to 48 s.", "Its runs, timed or not, include those on the perfect crystal, and any on an element, but not those behind its hull of competing phases."]}}